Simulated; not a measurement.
{"formula": "Rb6I5Cl", "space_group": "C2/m", "property": "electric field gradients and quadrupole couplings", "method": {"name": "r²SCAN+rVV10", "program": "dft", "known_error": "In our tests on 74 crystals, 83 quadrupole couplings of various elements lay typically 10% from the measured ones, and within 25% four times in five, though small ones can be far off."}, "notes": ["The gradients are for atoms at rest. Vzz is the tensor's principal value of largest size. A coupling is the size of eQVzz/h, for the isotope's tabulated quadrupole moment Q (Stone, IAEA, INDC(NDS)-0833, 2021). A site's number counts its element's sites in the structure's order.", "Spin–orbit coupling is left out, which can move the gradients at and beside I. In our tests it moved some heavy elements' by next to nothing, and Bi's in Bi₂Se₃ by over half.", "The remaining notes are on the crystal's structure and ground state.", "The gap of a halide in r²SCAN+rVV10 is typically 25 to 35% too narrow, by our tests.", "With spin–orbit coupling a gap in r²SCAN+rVV10 is usually too narrow, so it needn't be nearer the real one than the gap without."], "structure": {"cell": {"a": 8.802, "b": 15.229, "c": 8.788, "beta": 109.56}, "sites": [["Rb", "4i", 0.2672, 0, 0.7426], ["Rb", "8j", 0.2361, 0.3427, 0.7379], ["I", "2a", 0, 0, 0], ["I", "4g", 0, 0.3267, 0], ["I", "4h", 0, 0.1654, 0.5], ["Cl", "2d", 0, 0.5, 0.5]], "relaxed_in": "r²SCAN+rVV10", "starting_structure": "a calculated one from the Alexandria database"}, "values": {"sites": {"Rb1": {"Vzz_1e21_V_per_m2": 0.82, "asymmetry": 0.59, "isotope": "87Rb", "quadrupole_coupling_size_MHz": 2.64, "highest_NQR_line_MHz": 1.39}, "Rb2": {"Vzz_1e21_V_per_m2": 0.7, "asymmetry": 0.42, "isotope": "87Rb", "quadrupole_coupling_size_MHz": 2.26, "highest_NQR_line_MHz": 1.16}, "I1": {"Vzz_1e21_V_per_m2": -3.24, "asymmetry": 0.33, "isotope": "127I", "quadrupole_coupling_size_MHz": 54.0, "highest_NQR_line_MHz": 15.8}, "I2": {"Vzz_1e21_V_per_m2": -2.02, "asymmetry": 0.28, "isotope": "127I", "quadrupole_coupling_size_MHz": 33.7, "highest_NQR_line_MHz": 9.95}, "I3": {"Vzz_1e21_V_per_m2": -2.26, "asymmetry": 0.06, "isotope": "127I", "quadrupole_coupling_size_MHz": 37.5, "highest_NQR_line_MHz": 11.3}, "Cl": {"Vzz_1e21_V_per_m2": 0.174, "asymmetry": 0.25, "Vzz_axis": "at 73° to its shortest bond (to Rb)", "isotope": "35Cl", "quadrupole_coupling_size_MHz": 0.344, "highest_NQR_line_MHz": 0.174}}}, "ground_state": {"method": "r²SCAN+rVV10", "program": "dft", "energy_above_hull_meV_per_atom": 12, "magnetic_order": "none"}, "notes_on_the_results": {"notes": ["By Löwdin's projections, Cl's p orbital along the axis of Vzz holds 1.94 electrons, and the two across it 1.94 each on average. These counts move charge from anions to cations, so they compare only between sites with like neighbours, and to about 0.03 electron. In our tests an imbalance of under 0.2 electron followed the gradient poorly."]}, "run_times": {"this_property": ["r²SCAN+rVV10 single point with electric field gradients (12 atoms, 80 k-points): 16 s on 16 vCPUs (Intel Xeon).", "r²SCAN+rVV10 single point (12 atoms, 80 k-points): 15 s on 16 vCPUs (Intel Xeon).", "Together these used 8.3 vCPU-minutes."]}}